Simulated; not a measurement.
{"step": "Ru(EtCp)(dmpd)* → Ru(dmpd)* + (EtCp)*", "abbreviations": {"dmpd": "2,4-dimethylpentadienyl, C7H11", "EtCp": "ethylcyclopentadienyl, C7H9"}, "face": "Ru(0001)", "about": "Part of a network of reactions for the thermal atomic layer deposition of Ru on itself. The slab was cut from the crystal at rev-vdW-DF2's lattice (a = 2.711, c = 4.276 Å), and is 6.4 Å thick, with its lowest 50% of atoms held. In rev-vdW-DF2's tests of this slab with Cl, CO and an adatom, a finer k-mesh than the energies' moved an energy of adsorption by up to 0.01 eV (0.5%), a wider cell (where the site was the same) by 0.01 eV (0.6%), and more held layers by 0.07 eV (3.3%), where the percentages are of those energies' mean size.", "method": "Plane-wave PAW DFT in our DFT code. rev-vdW-DF2 made the structures and vibrations, from starts that learned potentials proposed, and r²SCAN+rVV10, optB88-vdW and RPBE are single points on those structures. optB88-vdW is close kin to rev-vdW-DF2, so their agreement shows little, and RPBE has no dispersion, so it binds large fragments too weakly. A star marks what is adsorbed. Each fragment is alone in its cell on a clean face, where a film that grows is crowded and rough. Energies are electronic, with no zero-point energy unless they say so. The slab is Ru100, with its lowest 50 atoms held, in a cell of 1.59 nm² by 27.5 Å, with a dipole correction. Its k-mesh is 2×2 shifted for structures and 3×3 shifted for energies, which are extrapolated from a Gaussian smearing of 0.2 eV. Each energy had a search for lower electronic states. rev-vdW-DF2's also tested for a magnet, and the other methods have spin only where it found one. Wavenumbers are with the slab held still, so by the reduced mass the stretch of a bond to one of its atoms is too low, by up to about half where that atom is much the lighter. Reactants and products are each at their lowest found, and apart, from runs that aren't among those timed here. For a metal complex that any cycle doses, a whole silane, H2, O2, O3 and N2O, that is only among the forms in which it lands from the gas. Free molecules and solids were relaxed in rev-vdW-DF2 too, in cells and meshes of their own, and each method has one cutoff for them and the slab. Atoms count as bonded within 1.22 times the sum of their covalent radii plus 0.1 Å, and hollows of different stacking aren't told apart.", "search": "The learned potential PET-MAD began 32 scans, and refined the lowest, which it also tried at 24 other places. Another learned potential climbed from 32 copies of the lowest tops. DFT tried 4 of the lowest paths, and a lower one may exist. Moves between sites and conformers are taken to be faster than the step. One calculator jumped between all these structures, which is the likely cause of any warning on its trajectory's energy.", "known_errors": ["Against 15 barriers of small molecules on Ru, Rh, Ir and NiAl, derived from measurements (three are those of functionals that match molecular beams, one of them RPBE), the mean absolute error was 0.41 eV (46% of the mean size) in rev-vdW-DF2, 0.50 (55%) in r²SCAN+rVV10, 0.35 (39%) in optB88-vdW and 0.16 (18%) in RPBE. On average rev-vdW-DF2 put the 7 from the gas 0.56 eV (77%) too low, the 5 splittings on the surface 0.29 eV (31%) too low and the 3 recombinations 0.28 eV (22%) too high. In rev-vdW-DF2, 29 differences between them of over 0.2 eV (0.87 on average) were 58% off, and 86% had the right sign. So rev-vdW-DF2 missed our pass mark (0.2 eV and 25%, with differences under 50% off and 85% right in sign). RPBE met it. Trends between faces are barely tested. No measured case had a halogen, a precursor or a large ligand, or was on Mo or a silicide.", "In all 26 whole reactions that were checked against tabulated enthalpies (of metal halides, carbonyls and RuO₄), all four methods put the way from the gaseous precursor to the film too far uphill, by a mean 1.6 to 1.9 eV a molecule (47% to 57% of the mean size). Their spread doesn't show this error, and how it's shared among the steps is unknown.", "A random 162 steps were searched again on PET-MAD alone, about three times as hard and from another seed. In rev-vdW-DF2 its top was over 0.1 eV lower (about 14% of a typical barrier) in 24, and that much higher in 11. Only 10 of the lower ones were converged saddles that lead to the products, and those were at most 0.5 eV lower.", "As a test of the program alone, VASP made r²SCAN+rVV10 single points on the same structures for 1099 steps of smaller fragments without spin. Its barriers differed from our DFT code's by a mean 0.004 eV (0.6% of their mean size), and by at most 0.03."], "outcome": "The top is a saddle that was converged on DFT's forces, with a negative curvature along its mode. DFT relaxations from its two sides gave the structures before and after it. Those could stop at 0.05 eV/Å, so either may be a shelf and no true minimum. It's the highest point of a path of several stages, not all of which DFT followed. The saddle's mode hardly changes the reacting Ru–C distance, so it's mainly another motion, such as a turn, a slide or an approach to the slab.", "top_above_the_reactants_eV": {"r²SCAN+rVV10": 0.99, "optB88-vdW": 0.98, "RPBE": 1.17}, "top_above_the_free_molecule_eV": {"r²SCAN+rVV10": -0.94, "optB88-vdW": -0.52, "RPBE": 1.8, "signs": "differ, but only by RPBE's"}, "reaction_energy_eV": {"rev-vdW-DF2": -2.48, "r²SCAN+rVV10": -2.73, "optB88-vdW": -2.29, "RPBE": -1.31, "range": "1.42 eV, 64% of their mean size (0.44 eV without RPBE)", "signs": "agree"}, "rates": {"about": "By transition-state theory, at kT/h over the highest in free energy of the top and the two sides, with no tunnelling, diffusion or count of equivalent paths. Where two fragments meet, a constant is per site, and is to be multiplied by both coverages. The adsorbate's atoms vibrate harmonically on a rigid slab, with imaginary modes and those under 50 cm⁻¹ raised to that, which understates the entropy of what is loosely bound.", "°C": [200, 300, 400], "forward": {"rev-vdW-DF2_zero_point_change_to_the_top_eV": -0.1, "rev-vdW-DF2_prefactor_over_the_top_at_300_°C_per_s": "1.1e+12", "log10_rate_constant_per_s": {"rev-vdW-DF2": [3.2, 4.7, 5.8], "r²SCAN+rVV10": [2.5, 4.2, 5.4], "optB88-vdW": [2.6, 4.3, 5.5], "RPBE": [0.5, 2.5, 4.0], "range": [2.7, 2.2, 1.8], "range_without_RPBE": [0.7, 0.5, 0.4]}}, "backward": {"rev-vdW-DF2_zero_point_change_to_the_top_eV": 0.02, "rev-vdW-DF2_prefactor_over_the_top_at_300_°C_per_s": "1.1e+13", "log10_rate_constant_per_s": {"rev-vdW-DF2": [-23.5, -17.1, -12.6], "r²SCAN+rVV10": [-26.8, -19.8, -14.9], "optB88-vdW": [-22.0, -15.9, -11.6], "RPBE": [-13.6, -9.0, -5.7], "range": [13.2, 10.8, 9.2], "range_without_RPBE": [4.8, 3.9, 3.3]}}, "from_the_gas": {"about": "Of an ideal gas that is trapped at every collision, and then either leaves or takes this step, on 15 sites a nm².", "collisions_per_site_and_s_at_10_Pa": [4700.0, 4300.0, 4000.0], "log10_chance_per_collision": {"rev-vdW-DF2": [0.0, -0.1, -0.4], "r²SCAN+rVV10": [0.0, 0.0, 0.0], "optB88-vdW": [0.0, -0.2, -0.6], "RPBE": [-23.3, -20.1, -17.8], "range": [23.3, 20.1, 17.8], "range_without_RPBE": [0.0, 0.2, 0.6]}}}, "in_rev-vdW-DF2": {"apart": {"Ru(EtCp)(dmpd)*": "C to 1 Ru (×2)", "Ru(dmpd)*": "Ru to 4 Ru; C to 1 Ru; C to 3 Ru", "(EtCp)*": "H to 1 Ru; C to 1 Ru (×4)"}, "along_the_path": {"before": {"eV_against_the_top_on_the_structures_mesh": -0.07, "parting_Ru1–C30_Å": 2.19, "bonded": "C to 1 Ru (×5)"}, "top": {"eV_against_the_top_on_the_structures_mesh": 0.0, "parting_Ru1–C30_Å": 2.17, "bonded": "C to 1 Ru (×5)"}, "after": {"eV_against_the_top_on_the_structures_mesh": -2.88, "parting_Ru1–C30_Å": 3.98, "bonded": "Ru to 3 Ru; H to 1 Ru; C to 1 Ru (×4)"}}, "at_the_top": {"bonds_to_the_slab_Å": {"C27–Ru(s)": [2.3], "C28–Ru(s)": [2.12], "C30–Ru(s)": [2.18], "C32–Ru(s)": [2.25], "C34–Ru(s)": [2.28]}, "own_bonds_Å": {"Ru1–C2": 2.14, "Ru1–C5": 2.12, "C2–C5": 1.43, "C5–C6": 1.51, "Ru1–C10": 2.17, "C5–C10": 1.44, "Ru1–C12": 2.16, "C10–C12": 1.43, "Ru1–C13": 2.11, "C12–C13": 1.44, "C12–C16": 1.51, "C20–C24": 1.52, "C24–C27": 1.51, "Ru1–C28": 2.41, "C27–C28": 1.5, "Ru1–C30": 2.17, "C28–C30": 1.5, "Ru1–H31": 1.94, "C30–H31": 1.16, "C30–C32": 1.45, "C27–C34": 1.43, "C32–C34": 1.48}, "bader_charge_e": -0.13, "bader_charges_e": {"Ru1": 0.61, "C2": -0.1, "C5": -0.07, "C6": 0.03, "C10": -0.1, "C12": -0.06, "C13": -0.1, "C16": 0.03, "C20": 0.02, "C24": 0.05, "C27": -0.09, "C28": -0.21, "C30": -0.32, "C32": -0.12, "C34": -0.12}, "work_function_eV": {"clean": 5.29, "with_it": 3.66}, "d_band_centre_of_the_bonded_atoms_when_clean_eV": -1.46, "largest_move_of_a_slab_atom_Å": 0.13, "wavenumbers_cm-1": "49i 22 35 43 62 69 76 113 136 142 148 156 174 185 193 219 224 224 292 300 337 371 414 420 433 434 435 447 514 534 535 563 584 610 656 698 728 736 758 778 804 810 839 848 849 897 917 933 953 963 964 973 983 994 1012 1016 1024 1033 1039 1044 1106 1172 1174 1208 1233 1243 1261 1273 1311 1340 1352 1355 1362 1369 1374 1400 1412 1414 1431 1432 1434 1438 1443 1461 1475 2327 2603 2674 2811 2864 2909 2929 2932 2966 2990 2993 3013 3016 3017 3025 3040 3053 3083 3094 3098", "structure_Å": "Ru1 0.00 0.00 3.56; C2 2.10 -0.09 3.99; H3 2.60 0.80 3.61; H4 2.62 -1.02 3.73; C5 1.34 -0.12 5.20; C6 1.41 -1.31 6.12; H7 2.19 -1.14 6.89; H8 1.70 -2.21 5.56; H9 0.46 -1.50 6.63; C10 0.36 0.90 5.50; H11 -0.24 0.72 6.40; C12 -0.14 1.89 4.61; C13 0.45 2.05 3.30; H14 1.51 2.23 3.15; H15 -0.17 2.61 2.58; C16 -1.42 2.60 4.96; H17 -1.18 3.58 5.41; H18 -2.03 2.04 5.67; H19 -2.01 2.81 4.05; C20 -5.31 -1.79 3.27; H21 -4.95 -2.53 4.00; H22 -6.18 -1.27 3.69; H23 -5.66 -2.36 2.38; C24 -4.21 -0.80 2.90; H25 -4.65 0.03 2.28; H26 -3.87 -0.27 3.81; C27 -2.99 -1.38 2.23; C28 -1.79 -0.51 2.03; H29 -1.75 0.47 2.61; C30 -0.62 -1.44 2.07; H31 0.50 -1.13 2.07; C32 -1.10 -2.81 2.18; H33 -0.52 -3.62 2.62; C34 -2.57 -2.74 2.26; H35 -3.15 -3.55 2.70; Ru(s) -3.21 -2.28 0.13; Ru(s) -1.84 0.07 -0.01; Ru(s) -0.47 -2.32 0.08"}}, "notes": ["Ru(EtCp)(dmpd)* is taken as it lands from the gas, with no full bond from its Ru to the slab. A form with one may be much lower, and may be the one in which it lands on another face.", "Whatever has over nine atoms other than H is in a wider cell than the rest. Each energy is taken against its own cell's clean slab.", "In RPBE the reactant lies above the free molecule at this structure, so that method's rates here mean little."], "run_times": ["a search for a fragment's poses with the learned potential PET-MAD (135 atoms): 786 s on 16 vCPUs (AMD EPYC).", "a search for a step's saddles with the learned potential PET-MAD (135 atoms): 3,737 s on 16 vCPUs (AMD EPYC).", "rev-vdW-DF2 search for a saddle and its ends in our DFT code, with the learned potential PET-MAD choosing the steps (135 atoms): 14,869 s on 16 vCPUs (AMD EPYC).", "rev-vdW-DF2 relaxation of a slab in our DFT code (100 atoms): 82 s on 16 vCPUs (AMD EPYC).", "rev-vdW-DF2 single point on a slab in our DFT code, with a search for lower electronic states, 2 runs (100 atoms): 43 to 1,062 s each on 16 vCPUs (AMD EPYC).", "r²SCAN+rVV10 single point on a slab in our DFT code, with a search for lower electronic states, 2 runs (100 to 135 atoms): 330 to 563 s each on 16 vCPUs (AMD EPYC).", "optB88-vdW single point on a slab in our DFT code, with a search for lower electronic states, 2 runs (100 to 135 atoms): 94 to 205 s each on 16 vCPUs (AMD EPYC).", "RPBE single point on a slab in our DFT code, with a search for lower electronic states, 2 runs (100 to 135 atoms): 73 to 154 s each on 16 vCPUs (AMD EPYC).", "searches for saddles and their ends with a learned potential, and not DFT (135 atoms): 37 s on one shared H100.", "a run of our DFT code that needed more memory (135 atoms): 1,202 s on 16 vCPUs (AMD EPYC).", "rev-vdW-DF2 single point on a slab in our DFT code, with a search for lower electronic states (135 atoms): 522 s on 32 vCPUs (AMD EPYC).", "rev-vdW-DF2 force constants of an adsorbate by finite differences in our DFT code, 6 runs (135 atoms): 1,670 to 2,155 s each on 16 vCPUs (AMD EPYC)."]}